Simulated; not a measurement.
{"formula": "Na2Pb3PuSe6", "space_group": "C2/m", "property": "effective masses", "method": {"name": "r²SCAN+rVV10 without spin–orbit coupling or phonons, as the bare bands' conductivity masses, averaged over each edge's carriers at 300 K", "program": "The DFT code and BoltzTraP2 26.3.1", "known_error": "We have no test on magnets or on bands as narrow as its electrons', whose masses depend strongly on the functional, and whose real carriers often hop as small polarons."}, "notes": ["A carrier's mass is the harmonic mean over directions.", "The distance to the next band is the least at one k-point, among the states within 0.1 eV of the edge.", "The moments are held in their order, which a real crystal may have lost at 300 K. Another order, even of nearly the same energy, can halve or double a heavy mass.", "In reality an actinide's 5f bands are much changed by spin–orbit coupling and by correlation, which are left out, so the figures for any edge that is made of them are only a rough guide.", "The remaining notes are on the crystal's structure and ground state.", "A partly filled 5f shell has several states in r²SCAN, and a calculation can end in one that is up to 0.1 eV per atom above the lowest, with another gap and another ranking of the magnetic orders.", "r²SCAN puts the filled 5f levels of plutonium too high and the empty ones too low, so the real gap may be much wider than r²SCAN's. The ground state leaves out spin–orbit coupling, which may narrow or close its gap.", "r²SCAN+rVV10 can choose the wrong magnetic order, or give one to a crystal that really has none."], "caution": "Some of these results are doubtful; see the notes after them.", "values": {"electron_mass_mₑ": 6.1, "electron_masses_by_direction_mₑ": {"at 13° from [101]": 3.2, "along b": 7.6, "at 13° from [10−1]": 23}, "electron_density_of_states_mass_mₑ": 7.0, "effective_density_of_conduction_states_at_300_K_per_cm3": 4.6e+20, "distance_to_the_next_conduction_band_of_its_spin_eV": 0.11, "hole_mass_mₑ": 0.81, "hole_masses_by_direction_mₑ": {"at 7° from [101]": 0.4, "at 7° from [10−1]": 1.2, "along b": 2.5}, "hole_density_of_states_mass_mₑ": 1.4, "effective_density_of_valence_states_at_300_K_per_cm3": 4e+19, "distance_to_the_next_valence_band_of_its_spin_eV": 0.11}, "structure": {"cell": {"a": 7.385, "b": 12.647, "c": 7.392, "beta": 108.83}, "sites": [["Na", "4g", 0, 0.167, 0], ["Pb", "2c", 0, 0, 0.5], ["Pb", "4h", 0, 0.3343, 0.5], ["Pu", "2b", 0, 0.5, 0], ["Se", "4i", 0.2637, 0, 0.2442], ["Se", "8j", 0.2366, 0.3429, 0.231]], "relaxed_in": "r²SCAN+rVV10", "starting_structure": "a calculated one from the Alexandria database"}, "ground_state": {"method": "r²SCAN+rVV10", "program": "dft", "energy_above_hull_meV_per_atom": 8, "magnetic_order": "antiferromagnetic"}, "notes_on_the_results": {"notes": ["The gap of these bands, 0.39 eV, is well under HSE06's, 0.82, so their edges may be other states than the real ones, or have other shapes.", "The magnetic cell is twice as large as the crystal's primitive cell. That folds the bands, so the next band can be the same one, brought from another wavevector.", "The remaining notes are on the crystal's structure and ground state.", "The ground state's moments on plutonium are the spins alone, without the orbital moments that spin–orbit coupling brings. The real moments on plutonium, and their order, may be quite different, or they may vanish."]}, "run_times": {"this_property": ["r²SCAN+rVV10 single point with band energies, 7 runs (24 atoms, 75 k-points, spin-polarised): from 3.6 min (bands at 30 k-points) to 9.7 min (bands at 320 k-points) on 16 vCPUs (Intel Xeon), summing to 46 min.", "BoltzTraP2, band interpolation and Boltzmann transport (24 atoms, 12 bands, 566 irreducible k-points): 12 s on 4 vCPUs (Intel Xeon).", "Together these used 12 vCPU-hours."]}}